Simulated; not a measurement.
{"formula": "Mn(SO2)2(AsF6)2", "space_group": "Fdd2", "property": "dielectric response", "method": {"name": "r²SCAN+U (U = 1.7 eV on Mn) finite displacements for the vibrations and the Born charges, by forces and Berry phases, and HSE06 perturbation theory for the electronic permittivity, at 0 K, in its magnetic order", "program": "dft", "known_error": "In our tests of this method on magnetic insulators in which HSE06 gave a value, most of them with a U, the electronic permittivity was typically 5% from the measured one (12 crystals, whose mean errors reached 10%), and the static one typically 7% (15, many measured at room temperature, whose mean errors reached 21%)."}, "notes": ["Perturbation theory here doesn't take r²SCAN with spin, so the electronic permittivity is HSE06's, on the same structure.", "The indices and the reflectance, at normal incidence, hold well below the gap and above the vibrations, and the polarisability is by Clausius and Mossotti's relation. A single permittivity is a mean over directions, and the single index and the reflectance follow from the mean electronic permittivity. The principal indices are listed lowest first, and the birefringence is their spread.", "Tensors have x along a and y in the plane of a and b, and a Born tensor is that of the atom at its site's listed position, with a row for each direction of the field. An element's sites are numbered in the structure's order.", "The listed frequencies are harmonic, at Γ and transverse, with each degenerate set given once. Stability away from Γ wasn't calculated.", "The static permittivity is for a cell that keeps its shape, so it leaves out any part from a piezoelectric strain.", "The remaining notes are on the crystal's structure and ground state.", "In our tests on five chlorides and bromides, the gap in r²SCAN with a U was up to 1.5 eV too narrow. We have tested no fluoride, whose gap may be several eV too narrow.", "r²SCAN+U can choose the wrong magnetic order, or give one to a crystal that really has none."], "caution": "Some of these results are doubtful; see the notes after them.", "values": {"static_permittivity": 4.4, "electronic_permittivity": 2.07, "ionic_permittivity": 2.34, "refractive_index": 1.44, "principal_refractive_indices": [1.417, 1.442, 1.452], "birefringence": 0.035, "reflectance_below_the_gap": 0.032, "electronic_polarisability_Å3_per_formula_unit": 19.3, "static_permittivity_tensor": [[4.78, 0, 0], [0, 4.73, 0], [0, 0, 3.7]], "electronic_permittivity_tensor": [[2.08, 0, 0], [0, 2.11, 0], [0, 0, 2.01]], "born_charges_e": [{"site": "Mn", "mean": 2.55, "tensor": [[2.67, -0.13, 0], [-0.08, 2.68, 0], [0, 0, 2.29]]}, {"site": "As", "mean": 3.99, "tensor": [[3.87, -0.02, 0.23], [0, 4.19, 0.13], [0.29, -0.11, 3.91]]}, {"site": "S", "mean": 1.71, "tensor": [[1.79, 0.78, -0.05], [0.73, 1.86, 0.13], [-0.19, 0.04, 1.49]]}, {"site": "O1", "mean": -0.62, "tensor": [[-0.53, -0.35, -0.32], [-0.23, -0.66, -0.47], [0.04, -0.1, -0.69]]}, {"site": "O2", "mean": -1.03, "tensor": [[-1.25, 0.7, -0.58], [0.84, -1.08, 0.47], [-0.27, 0.1, -0.75]]}, {"site": "F1", "mean": -0.81, "tensor": [[-0.94, 0.08, 0.24], [0.06, -0.69, -0.04], [0.21, 0.03, -0.82]]}, {"site": "F2", "mean": -0.78, "tensor": [[-0.79, -0.02, -0.26], [-0.01, -0.62, -0.04], [-0.27, -0.04, -0.94]]}, {"site": "F3", "mean": -0.81, "tensor": [[-0.97, -0.1, -0.25], [-0.1, -0.64, -0.09], [-0.26, -0.07, -0.82]]}, {"site": "F4", "mean": -1.02, "tensor": [[-0.73, -0.31, 0.03], [-0.28, -1.73, 0.15], [-0.01, 0.11, -0.59]]}, {"site": "F5", "mean": -1.02, "tensor": [[-1.1, 0.15, 0.62], [0.17, -0.67, -0.21], [0.62, -0.16, -1.3]]}, {"site": "F6", "mean": -0.88, "tensor": [[-0.67, 0.06, -0.01], [-0.02, -1.31, 0.12], [-0.01, 0.22, -0.64]]}], "infrared_active_frequencies_cm-1": [24, 31, 33, 37, 44, 46, 52, 52, 53, 58, 58, 61, 65, 67, 68, 70, 73, 74, 82, 93, 94, 96, 101, 102, 104, 111, 120, 137, 138, 139, 155, 162, 168, 185, 185, 226, 228, 228, 232, 236, 236, 250, 251, 251, 262, 262, 269, 336, 341, 344, 355, 356, 357, 359, 361, 361, 362, 368, 368, 375, 376, 379, 388, 400, 400, 494, 504, 506, 522, 522, 523, 546, 550, 572, 648, 650, 652, 674, 675, 688, 707, 709, 718, 731, 735, 737, 1141, 1143, 1150, 1322, 1325, 1326], "permittivity_that_each_adds": [0.0, 0.0, 0.01, 0.01, 0.03, 0.02, 0.01, 0.0, 0.13, 0.01, 0.05, 0.02, 0.0, 0.01, 0.0, 0.1, 0.0, 0.01, 0.01, 0.13, 0.0, 0.01, 0.03, 0.02, 0.09, 0.02, 0.04, 0.03, 0.12, 0.13, 0.02, 0.03, 0.01, 0.07, 0.28, 0.0, 0.0, 0.0, 0.01, 0.0, 0.0, 0.0, 0.0, 0.02, 0.08, 0.04, 0.08, 0.0, 0.0, 0.0, 0.01, 0.0, 0.0, 0.0, 0.0, 0.0, 0.03, 0.06, 0.07, 0.01, 0.02, 0.0, 0.03, 0.01, 0.02, 0.01, 0.02, 0.01, 0.01, 0.02, 0.01, 0.01, 0.01, 0.0, 0.02, 0.04, 0.0, 0.03, 0.01, 0.0, 0.03, 0.02, 0.0, 0.0, 0.02, 0.02, 0.01, 0.01, 0.0, 0.0, 0.01, 0.01], "other_optical_frequencies_cm-1": [30, 42, 49, 62, 67, 76, 87, 93, 94, 117, 159, 177, 229, 234, 246, 253, 341, 356, 360, 374, 388, 397, 518, 546, 560, 646, 683, 716, 739, 1152, 1346], "highest_polar_longitudinal_frequency_cm-1": 1338}, "structure": {"cell": {"a": 15.06, "b": 18.086, "c": 9.063}, "sites": [["Mn", "8a", 0, 0, 0.0061], ["As", "16b", 0.0893, 0.1927, 0.946], ["S", "16b", 0.0943, 0.1536, 0.4628], ["O", "16b", 0.0649, 0.1054, 0.3477], ["O", "16b", 0.0871, 0.4571, 0.6728], ["F", "16b", 0.0033, 0.2031, 0.0699], ["F", "16b", 0.0168, 0.1834, 0.802], ["F", "16b", 0.0708, 0.4278, 0.0846], ["F", "16b", 0.0838, 0.0951, 0.9812], ["F", "16b", 0.0854, 0.4486, 0.3491], ["F", "16b", 0.0964, 0.2873, 0.9234]], "relaxed_in": "r²SCAN+U (U = 1.7 eV on Mn)", "starting_structure": "a measured one from the Crystallography Open Database"}, "ground_state": {"method": "r²SCAN+U", "program": "dft", "energy_above_hull_meV_per_atom": 27, "magnetic_order": "antiferromagnetic"}, "notes_on_the_results": {"notes": ["Of the 2.34 that the ions add to the mean permittivity, 0.28 comes from the vibration at 185 cm⁻¹ (kinetic energy 53% Mn and 35% F). The lowest vibration that adds 0.1 or more is at 53 cm⁻¹ (75% F), and adds 0.13. The polar vibrations' mean frequency, weighted by what each adds and taken over inverse squares, is 116 cm⁻¹. That leaves out those under 53 cm⁻¹, which together add only 0.09.", "The lowest optical vibration's kinetic energy is 86% F and 10% As, and the highest one's 60% O and 40% S.", "The lowest vibration at Γ, at 24 cm⁻¹, is too near zero to tell whether the crystal would distort.", "For comparison, the crystal was relaxed again and calculated wholly in PBEsol, with a U of 3.9 eV on Mn. Its volume there is 8.2% larger. Its gap on the k-mesh is then 2.97 eV. That gives a mean electronic permittivity of 2.14 and a static one of 4.83, with the lowest vibration at 16 cm⁻¹. That relaxation, and any run in PBEsol with phonons or Berry phases, count in this record's times, but not in its values."]}, "run_times": {"this_property": ["r²SCAN+U finite-difference Γ-point phonons with their ground state (42 atoms, 16 k-points, spin-polarised): 2.7 h on 16 vCPUs (AMD EPYC).", "r²SCAN+U single point with Berry-phase polarisation, 64 runs (42 atoms, 3×3×3 k-mesh, spin-polarised): 3.1 to 7.1 min each on 16 vCPUs (AMD EPYC), summing to 4.9 h.", "HSE06 single point (42 atoms, 4 k-points, spin-polarised): 77 s on 16 vCPUs (AMD EPYC).", "HSE06 DFPT permittivity and Born charges with their ground state (42 atoms, 4 k-points, spin-polarised): 22 min on 32 vCPUs (AMD EPYC).", "PBEsol+U single point, 2 runs (42 atoms, spin-polarised): 23 s (16 k-points) and 70 s (4×4×4 k-mesh) on 16 vCPUs (AMD EPYC).", "PBEsol+U relaxation, 2 runs (42 atoms, 16 k-points, spin-polarised): 25 s (2 steps) and 65 s (10 steps) on 16 vCPUs (AMD EPYC).", "PBEsol+U single point with band energies, 2 runs (42 atoms, 4×4×4 k-mesh, spin-polarised): 57 s (bands at 5 k-points) and 2.4 min (bands at 68 k-points) on 16 vCPUs (AMD EPYC).", "PBEsol+U DFPT Γ-point phonons, permittivity and Born charges with their ground state (42 atoms, 3×3×3 k-mesh, spin-polarised): 4.4 h on 16 vCPUs (AMD EPYC).", "Together these used 205 vCPU-hours."]}}